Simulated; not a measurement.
{"formula": "Y5Pt2Sb", "space_group": "I4/mcm", "property": "optical response and colour of a metal", "method": {"name": "r²SCAN", "program": "dft", "known_error": "In our tests on 21 metals, its reflectance near 633 nm missed the measured one by 4 percentage points in the median, but by 19 to 28 in copper, TiN and AuAl₂, and in an earlier test by 38 in VN."}, "notes": ["The spectrum is that of independent particles, without local fields or spin–orbit coupling. The free electrons' damping isn't calculated, but taken as 0.1 eV. The transitions between bands are smeared by 0.1 eV, and their lifetimes, which would smooth peaks and dips, are left out.", "A reflectance is a flat surface's at normal incidence, and the colour is that of its mirror reflection in daylight. They and ε are means over polarisations. The film is free-standing and has that mean ε, and the sunlight is AM1.5G. The sphere is far smaller than the wavelength, and a value for a range is a mean over photon energy. The dip is the lowest clear local minimum from 390 to 750 nm, and its place is only rough.", "The lowest plasmon is taken as the first energy at which ε₁ rises through zero with an ε₂ under 2, or under 5 if that zero is sharp. The strongest peak of energy loss can lie far higher. Over 8 eV ε₁ often grazes zero, so the plasmon can be many eV wide, and another zero could have counted. Its energy hasn't been tested against measurement."], "structure": {"cell": {"a": 7.785, "c": 13.557}, "sites": [["Y", "4c", 0, 0, 0], ["Y", "16l", 0.1566, 0.6566, 0.1386], ["Pt", "8h", 0.3615, 0.8615, 0], ["Sb", "4a", 0, 0, 0.25]], "relaxed_in": "r²SCAN", "starting_structure": "a calculated one from the Materials Project"}, "values": {"unscreened_plasma_energy_of_free_electrons_eV": 1.95, "least_unscreened_plasma_energy_over_polarisations_eV": 1.87, "polarisation_of_plasmon_and_onset": "along c", "lowest_plasmon_eV": 12.6, "interband_onset_eV": null, "reflectance_percent": {"450 nm": 36, "550 nm": 44, "633 nm": 52, "650 nm": 53}, "permittivity_at_633_nm": {"ε1": -2.8, "ε2": 13}, "dip_in_reflectance": {"wavelength_nm": 500, "reflectance_percent": 33}, "interband_ε2": {"0.5 eV": 66, "0.75 eV": 43, "1 eV": 33, "1.25 eV": 25, "1.5 eV": 23, "2 eV": 12, "3 eV": 9.4, "5 eV": 7.8}, "plasmonic_quality_−ε1/ε2_at_633_nm": 0.22, "colour_CIELAB": {"L*": 72, "a*": 7, "b*": 10, "C*": 12}, "sunlight_absorbed_by_an_opaque_piece_percent": 47, "daylight_through_a_10_nm_film_percent": 42, "width_of_hyperbolic_range_eV": 0.0, "absorption_of_a_small_sphere_in_water_um2_per_um3": {"400 to 700 nm": 21, "700 to 1350 nm": 6.3}, "mean_interband_ε2_from_800_to_2500_nm": 35}, "ground_state": {"method": "r²SCAN", "program": "dft", "energy_above_hull_meV_per_atom": 11, "magnetic_order": "none"}, "notes_on_the_results": {"notes": ["The free electrons' plasma energy is 1.95 eV (1.9 across c and 2.1 along c). The plasmon is given for light polarised along c, where the crystal conducts best. That polarisation's ε₁ first rises through zero at 0.91 eV, but with an ε₂ of 31 that is too damped to count as a plasmon. The lowest zero that is sharp, or has little loss, is the plasmon at 12.60 eV.", "Up to 8 eV, the mean ε₂ of the transitions between bands has a local peak of 11 at 3.8 eV. For light polarised along c, the ε₂ of the transitions between bands is already over 1 at 0.3 eV, the lowest energy that is looked at, so no onset is given. A clear window, in which it stays under 1 just above the plasmon, is looked for only where the plasmon lies under 5 eV.", "Between 0.5 and 5 eV, a small sphere of it in water absorbs with its most prominent peak at 2.33 eV, where its cross-section for each volume is 27 μm² per μm³ and ε is 0.09 + 7.2i for the polarisation that absorbs most. By 5 eV that cross-section has risen further, to 64. The sphere's plasmon needs ε₁ near −3.5 and a small ε₂.", "From 4.48 eV to 4.71 eV, ε₁ is negative for one polarisation and positive for another, and that is the widest of several such stretches. But to count as hyperbolic it has to be larger in size than ε₂ in both, and no such range is 0.05 eV wide. Within that stretch it comes nearest at 4.64 eV, where ε is −1.1 + 10i across c and 0.19 + 8.3i along c."]}, "run_times": {"this_property": ["r²SCAN single point with independent-particle optics (16 atoms, 144 k-points, 36-point k-mesh for the optics, 290 bands, k·p interpolation between the k-points): 2.1 min on 4 vCPUs (AMD EPYC)."]}}